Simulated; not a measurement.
{"material": "arsenene on InSe", "family": "stacked monolayers of unlike semiconductors", "design": {"first": "InSe", "second": "arsenene"}, "what": "The band offsets of one monolayer on another. The barrier for an electron is the second sheet's conduction edge less the first's, and for a hole the first's valence edge less the second's. Where a sheet's two faces are of different elements, the one named last faces the other sheet. A polar sheet's free structure may be given either way up. No sheet's stability was tested. Structures are Cartesian, in Å.", "method": "Each free sheet is relaxed in r²SCAN+rVV10 within its structure type, after a rough relaxation in PBEsol. Its band edges against the vacuum are HSE06's, with r²SCAN's shift by spin–orbit coupling. A slightly strained common cell, relaxed in r²SCAN+rVV10, adds the dipole that joining makes. It stands for a twisted or incommensurate stack, on which the spacing and binding depend. The sheets' mixing of states and screening of each other are left out, as are excitons, and an alloy is one ordered cell. All is in VASP, without spin polarisation.", "check_against_measurements": {"summary": "No barrier for electrons was scored against a measurement in this family. Five between dichalcogenides of Mo, W or Pt were missed by 0.07 eV on average (Baranowski 2017, Li 2021, Catanzaro 2023, Zhao 2024, Zhang 2025). The one that was found for another sheet, from MoS₂ into BN, is converted from two measurements for holes that disagree (Xing 2020, Huberich 2026), and the calculation is 1.3 eV under their mean. The barrier for holes failed its check, mostly through doubtful measurements that it missed by up to 2.8 eV, as from WSe₂ into SnS₂ (Zribi 2019). It was 0.4 to 0.5 eV too small into BN from three dichalcogenides (Ulstrup 2019, Sushko 2020, Magorrian 2022), and 0.4 too large from MoSe₂ into PbI₂ (Xiao 2020). From WS₂ into GaS it is 0.97 eV, against 0.58 for stoichiometric GaS and 0.92 for a sulphur-poor film (Lu 2021). The least change below is a guess from those misses. No binding energy was checked.", "properties": {"barrier for electrons": {"bar": "unchecked", "least_change_taken_as_resolved": "0.6 eV"}}, "failed": {"barrier for holes": "an error in a change of 1.12 eV, against a bar of 0.35 and 1.07 for predicting no change, mostly through three doubtful measurements among nine"}}, "caution": "Some of these results are doubtful; see the notes after them.", "first": {"name": "InSe", "formula": "InSe", "structure_type": "like GaSe, with pairs of bonded cations", "edges_against_the_facing_vacuum_eV": {"r2SCAN": {"valence": -6.247, "conduction": -4.191}, "HSE06": {"valence": -6.51, "conduction": -4.098}, "HSE06_with_spin_orbit_shift": {"valence": -6.481, "conduction": -4.092}}, "edges_in_this_cell's_zone": ["0.26 Å⁻¹ from Γ", "Γ"], "gap_eV": 2.388, "least_direct_gap_eV": 2.426, "vacuum_rise_from_far_to_facing_side_eV": 0.0, "before_relaxing": {"symbols": ["Se", "In", "In", "Se"], "cell": [[4.0348, 0.0, 0.0], [-2.0174, 3.494239, 0.0], [0.0, 0.0, 19.238218]], "positions": [[0.0, 2.329493, 7.0], [0.0, 0.0, 8.199109], [0.0, 0.0, 11.039109], [0.0, 2.329493, 12.238218]]}, "relaxed": {"symbols": ["Se", "In", "In", "Se"], "cell": [[4.011502, 0.0, 0.0], [-2.005751, 3.474063, 0.0], [0.0, 0.0, 19.338105]], "positions": [[-0.0, 2.316042, 7.0], [-0.0, 0.0, 8.276036], [-0.0, 0.0, 11.062069], [-0.0, 2.316042, 12.338105]]}}, "second": {"name": "arsenene", "formula": "As", "structure_type": "a buckled honeycomb", "edges_against_the_facing_vacuum_eV": {"r2SCAN": {"valence": -5.662, "conduction": -3.724}, "HSE06": {"valence": -5.839, "conduction": -3.596}, "HSE06_with_spin_orbit_shift": {"valence": -5.713, "conduction": -3.596}}, "edges_in_this_cell's_zone": ["Γ", "0.68 Å⁻¹ from Γ"], "gap_eV": 2.117, "least_direct_gap_eV": 2.726, "vacuum_rise_from_far_to_facing_side_eV": 0.0, "before_relaxing": {"symbols": ["As", "As"], "cell": [[3.5224, 0.0, 0.0], [-1.7612, 3.050488, 0.0], [0.0, 0.0, 15.236379]], "positions": [[0.0, 0.0, 7.0], [0.0, 2.033659, 8.236379]]}, "relaxed": {"symbols": ["As", "As"], "cell": [[3.564019, 0.0, 0.0], [-1.78201, 3.086531, 0.0], [0.0, 0.0, 15.377451]], "positions": [[0.0, 0.0, 7.0], [0.0, 2.057687, 8.377451]]}}, "alignment": "type II, with electrons in InSe and holes in arsenene, 1.66 eV apart", "barriers_from_first_into_second_eV": {"electron": 0.455, "hole": -0.727}, "stack": {"principal_strains": [[0.013, 0.013], [-0.0125, -0.0125]], "spacing_A": 3.593, "rigid_binding_meV_per_A2": 11.68, "rise_of_second_sheet_by_the_dipole_eV": -0.041, "before_relaxing": {"symbols": ["Se", "In", "In", "Se", "Se", "In", "In", "Se", "Se", "In", "In", "Se", "As", "As", "As", "As", "As", "As", "As", "As"], "cell": [[7.038657, 0.0, 0.0], [-3.519328, 6.095655, 0.0], [0.0, 0.0, 24.045556]], "positions": [[2.346219, 4.06377, 7.0], [0.0, 4.06377, 8.276036], [0.0, 4.06377, 11.062069], [2.346219, 4.06377, 12.338105], [2.346219, 0.0, 7.0], [0.0, 0.0, 8.276036], [0.0, 0.0, 11.062069], [2.346219, 0.0, 12.338105], [-1.173109, 2.031885, 7.0], [3.519329, 2.031885, 8.276036], [3.519329, 2.031885, 11.062069], [-1.173109, 2.031885, 12.338105], [-1.449664, 3.217828, 17.045556], [0.31, 2.201885, 15.668105], [2.069664, 3.217828, 17.045556], [3.829328, 2.201885, 15.668105], [0.31, 0.17, 17.045556], [-1.449665, 5.249712, 15.668105], [3.829329, 0.17, 17.045556], [2.069664, 5.249712, 15.668105]]}, "relaxed": {"symbols": ["Se", "In", "In", "Se", "Se", "In", "In", "Se", "Se", "In", "In", "Se", "As", "As", "As", "As", "As", "As", "As", "As"], "cell": [[7.038657, 0.0, 0.0], [-3.519328, 6.095655, 0.0], [0.0, 0.0, 24.285643]], "positions": [[2.34538, 4.063596, 7.000539], [-0.000402, 4.062955, 8.250016], [0.000219, 4.062089, 11.049496], [2.348274, 4.057345, 12.304176], [2.34602, -0.000854, 7.000945], [-0.000408, -0.000383, 8.253287], [-0.001035, 0.00014, 11.053093], [2.348925, 0.006179, 12.298976], [-1.172395, 2.031715, 7.0], [3.520127, 2.031583, 8.250158], [3.519994, 2.032284, 11.044229], [-1.177375, 2.031063, 12.307007], [-1.449655, 3.20911, 17.284056], [0.316207, 2.204496, 15.893893], [2.072845, 3.221947, 17.281885], [3.826741, 2.202804, 15.889345], [0.310477, 0.173095, 17.285643], [-1.451823, 5.2415, 15.902942], [3.82613, 0.173911, 17.284193], [2.067724, 5.256894, 15.897742]]}}, "notes_on_the_results": {"warnings": ["One barrier is too near zero for this method to settle the type of alignment."]}, "run_times": ["r²SCAN+rVV10 relaxation of a free sheet in VASP, on 8×8 k-points (4 atoms): 367 s on 16 vCPUs (AMD EPYC).", "r²SCAN and HSE06 bands of a free sheet in VASP, on 12×12 k-points (4 atoms): 353 s on 16 vCPUs (AMD EPYC).", "r²SCAN bands of a free sheet with spin–orbit coupling in VASP, on 24×24 k-points (4 atoms): 667 s on 16 vCPUs (AMD EPYC).", "r²SCAN+rVV10 relaxation of a free sheet in VASP, on 9×9 k-points (2 atoms): 162 s on 16 vCPUs (AMD EPYC).", "r²SCAN and HSE06 bands of a free sheet in VASP, on 18×18 k-points (2 atoms): 73 s on 16 vCPUs (AMD EPYC).", "r²SCAN bands of a free sheet with spin–orbit coupling in VASP, on 36×36 k-points (2 atoms): 79 s on 16 vCPUs (AMD EPYC).", "r²SCAN+rVV10 search for the stack's spacing in VASP, on 3×3 k-points (20 atoms): 969 s on 16 vCPUs (AMD EPYC).", "r²SCAN+rVV10 relaxation of the stack in VASP, on 3×3 k-points (20 atoms): 677 s on 16 vCPUs (Intel Xeon).", "r²SCAN+rVV10 energy and dipole of the stack in VASP, on 3×3 k-points (20 atoms): 370 s on 16 vCPUs (Intel Xeon).", "r²SCAN+rVV10 energy and dipole of the stack's lower sheet in VASP, on 3×3 k-points (12 atoms): 224 s on 16 vCPUs (Intel Xeon).", "r²SCAN+rVV10 energy and dipole of the stack's upper sheet in VASP, on 3×3 k-points (8 atoms): 130 s on 16 vCPUs (Intel Xeon)."]}